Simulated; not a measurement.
{"material": "TiAl(101) on V-ended V₃Si(111) (A15 structure)", "family": "metal films on silicides and a germanide", "design": {"metal": "TiAl(101)", "substrate": "V3Si(111):V"}, "interface": "TiAl(101) on V-ended V₃Si(111) (A15 structure)", "metal_structure": "L1₀", "model": "A clean film on a clean face, at 0 K. It is strained to a common cell with at least six of its atoms to a layer, and never to a smaller one or a multiple of that, even where the two lattices match, so it usually meets the face at many different sites. The work of adhesion is the work to part them, or twice the metal's surface energy if that is less. The contact angle follows from it by the Young–Dupré equation.", "method": "r²SCAN+rVV10 with PAW at 450 eV, in the DFT code. The learned potential PET-MAD searched for the face's reconstruction and the film's placing, and DFT relaxed the lowest that it found, with the ceramic's lower half held and the film's outer layers rigid. There is no dipole correction. Each material's crystal and surface energy, and an insulator's band edges, were calculated once beforehand, and aren't among this design's timed runs.", "check_against_measurements": {"summary": "No measurement of wetting was found for these crystals, so the values are unchecked. On insulating oxides and halides, the same method's changes were 0.73 J/m² off, against 0.84 for predicting none.", "properties": {}}, "warnings": ["This face's ending names its highest atoms, or an ionic crystal's highest cation, which needn't make up its whole outer plane.", "The film is perfectly ordered, and none of its elements is let gather at a face. Its contact angle is only formal."], "work_of_adhesion_J_per_m2": 3.55, "work_to_part_J_per_m2": 3.55, "work_to_part_before_sides_relax_J_per_m2": 4.19, "work_to_part_by_PET_MAD_J_per_m2": 3.26, "given_back_as_sides_relax_J_per_m2": {"film": 0.39, "ceramic": 0.25}, "contact_angle_degrees": 43, "metal_surface_energy_J_per_m2": 2.05, "ceramic_surface_energy_mean_of_both_faces_J_per_m2": 2.97, "first_layer_above_highest_ceramic_atom_angstrom": 1.84, "first_layer_to_nearest_ceramic_atom": {"Al–V": {"least_angstrom": 2.48, "mean_angstrom": 2.58, "film_atoms": 8, "film_atoms_near_the_least": 8, "near_means_within_angstrom": 0.35}, "Al–Si": {"least_angstrom": 2.76, "mean_angstrom": 3.53, "film_atoms": 8, "film_atoms_near_the_least": 2, "near_means_within_angstrom": 0.35}, "Ti–V": {"least_angstrom": 2.29, "mean_angstrom": 2.51, "film_atoms": 8, "film_atoms_near_the_least": 5, "near_means_within_angstrom": 0.35}, "Ti–Si": {"least_angstrom": 2.79, "mean_angstrom": 3.38, "film_atoms": 8, "film_atoms_near_the_least": 5, "near_means_within_angstrom": 0.35}}, "in_the_top_angstrom_of_a_cell_of_the_bare_face": "3 V and 1 Si", "area_angstrom2": 113.2, "film_principal_strains": [0.0188, 0.0038], "angle_as_laid_between_film_shortest_in_plane_bond_and_face_shortest_repeat_degrees": 30.0, "k_mesh": [3, 3, 1], "crystals": ["V₃Si is indexed in Pm-3n, with a = 4.668 Å, as DFT relaxed it. It started from the Crystallography Open Database's entry 2300555, which PET-MAD relaxed first.", "TiAl is indexed in P4/mmm, with a = 2.806 Å, c = 4.057 Å, as DFT relaxed it. It started from the Materials Project's entry mp-1953, which PET-MAD relaxed first."], "structure_relaxed_by_PET_MAD": {"cell_angstrom": [[0.0, 11.435, 0.0], [-9.903, -5.718, 0.0], [0.0, 0.0, 29.674]], "elements": ["V", "V", "V", "V", "V", "V", "V", "V", "V", "Si", "Si", "Si", "V", "V", "V", "V", "V", "V", "V", "V", "V", "Si", "Si", "Si", "V", "V", "V", "V", "V", "V", "V", "V", "V", "Si", "Si", "Si", "V", "V", "V", "V", "V", "V", "V", "V", "V", "Si", "Si", "Si", "V", "V", "V", "V", "V", "V", "V", "V", "V", "Si", "Si", "Si", "V", "V", "V", "V", "V", "V", "V", "V", "V", "Si", "Si", "Si", "V", "V", "V", "V", "V", "V", "V", "V", "V", "Si", "Si", "Si", "V", "V", "V", "V", "V", "V", "V", "V", "V", "Si", "Si", "Si", "Ti", "Ti", "Ti", "Ti", "Ti", "Ti", "Ti", "Ti", "Al", "Al", "Al", "Al", "Al", "Al", "Al", "Al", "Ti", "Ti", "Ti", "Ti", "Ti", "Ti", "Ti", "Ti", "Al", "Al", "Al", "Al", "Al", "Al", "Al", "Al", "Ti", "Ti", "Ti", "Ti", "Ti", "Ti", "Ti", "Ti", "Al", "Al", "Al", "Al", "Al", "Al", "Al", "Al", "Ti", "Ti", "Ti", "Ti", "Ti", "Ti", "Ti", "Ti", "Al", "Al", "Al", "Al", "Al", "Al", "Al", "Al"], "positions_angstrom": [[-2.465, 8.207, 15.25], [-5.847, 2.29, 15.222], [-9.565, -3.49, 15.336], [-4.838, -1.524, 15.27], [-8.096, 3.725, 15.262], [-1.798, 4.003, 15.16], [-2.186, -0.527, 15.226], [-5.576, 4.975, 15.293], [-9.238, -0.629, 15.261], [-6.838, 0.0, 14.803], [-9.714, 5.57, 14.678], [-3.313, 5.873, 14.713], [-0.817, 8.95, 14.15], [-4.119, 3.31, 14.12], [-7.532, -2.444, 14.305], [-8.229, 1.991, 14.012], [-1.709, 1.956, 14.098], [-4.976, 7.756, 14.278], [-0.738, 6.189, 14.11], [-4.019, 0.508, 14.256], [-7.32, 6.177, 14.274], [-3.296, 9.568, 13.322], [-6.547, 3.819, 13.279], [-9.935, -1.964, 13.3], [-5.839, -1.443, 12.829], [-9.074, 4.248, 12.672], [-2.535, 4.295, 12.705], [-1.605, 0.035, 12.749], [-4.95, 5.804, 12.777], [-8.288, -0.015, 12.723], [-2.447, 7.149, 12.725], [-5.757, 1.363, 12.778], [-9.015, -4.332, 12.781], [-9.905, 1.897, 12.031], [-3.312, 1.892, 12.065], [-6.6, 7.643, 12.156], [-4.138, -0.467, 11.388], [-7.41, 5.283, 11.384], [-0.832, 5.251, 11.363], [-1.637, 9.53, 11.375], [-4.923, 3.819, 11.354], [-8.237, -1.935, 11.396], [-4.154, 8.11, 11.401], [-7.417, 2.359, 11.363], [-0.836, 2.354, 11.365], [-6.603, -0.015, 10.721], [0.008, 0.002, 10.703], [-3.312, 5.738, 10.703], [-9.078, 0.476, 10.025], [-2.476, 0.476, 10.025], [-5.777, 6.194, 10.025], [-1.65, 7.624, 10.025], [-4.952, 1.906, 10.025], [-8.253, -3.812, 10.025], [-9.078, 3.335, 10.025], [-2.476, 3.335, 10.025], [-5.777, -2.382, 10.025], [-3.301, -1.906, 9.377], [-6.602, 3.812, 9.377], [-0.0, 3.812, 9.377], [-4.148, 7.191, 8.697], [-7.45, 1.474, 8.697], [-0.848, 1.474, 8.697], [-4.902, -0.002, 8.696], [-8.204, 5.715, 8.696], [-1.602, 5.715, 8.696], [-0.852, 9.965, 8.696], [-4.154, 4.247, 8.696], [-7.455, -1.47, 8.696], [0.0, 7.624, 8.047], [-3.301, 1.906, 8.047], [-6.602, -3.812, 8.047], [-2.395, 8.101, 7.311], [-5.696, 2.384, 7.311], [-8.997, -3.334, 7.311], [-4.992, -1.976, 7.311], [-8.293, 3.741, 7.311], [-1.69, 3.741, 7.311], [-2.518, -0.406, 7.31], [-5.819, 5.311, 7.31], [-9.12, -0.406, 7.31], [-6.602, 0.0, 6.842], [-0.0, 0.0, 6.842], [-3.302, 5.718, 6.842], [-0.715, 9.152, 6.089], [-4.016, 3.434, 6.089], [-7.317, -2.283, 6.089], [-8.223, 1.762, 6.089], [-1.621, 1.762, 6.089], [-4.922, 7.479, 6.089], [-0.966, 6.241, 6.088], [-4.267, 0.524, 6.088], [-7.568, 6.241, 6.088], [-3.302, -1.906, 5.5], [-6.603, 3.812, 5.5], [-0.001, 3.812, 5.5], [-13.468, 1.824, 17.215], [-8.376, 5.053, 17.161], [-13.24, 4.718, 17.397], [-8.238, 7.744, 17.361], [-13.186, 7.677, 16.77], [-8.106, 10.436, 17.246], [-13.444, 10.44, 17.203], [-8.355, 13.148, 16.881], [-15.847, 0.556, 17.416], [-10.714, 3.47, 17.066], [-15.716, 3.288, 17.4], [-10.8, 6.396, 17.269], [-15.613, 6.202, 17.208], [-10.726, 9.144, 17.415], [-15.989, 9.162, 17.425], [-10.948, 11.906, 16.996], [-16.611, 1.975, 19.62], [-11.599, 4.819, 19.562], [-16.591, 4.832, 19.577], [-11.698, 7.705, 19.57], [-16.685, 7.627, 19.554], [-11.715, 10.566, 19.552], [-16.662, -0.902, 19.642], [-11.649, 1.958, 19.461], [-14.16, 0.508, 19.578], [-9.176, 3.366, 19.461], [-14.105, 3.361, 19.608], [-9.201, 6.276, 19.572], [-14.127, 6.282, 19.528], [-9.197, 9.143, 19.606], [-14.184, 9.064, 19.526], [-9.224, 11.957, 19.475], [-15.005, 1.961, 21.866], [-10.053, 4.819, 21.866], [-15.005, 4.819, 21.866], [-10.053, 7.678, 21.866], [-15.005, 7.678, 21.866], [-10.053, 10.537, 21.866], [-15.005, -0.898, 21.866], [-10.053, 1.961, 21.866], [-12.529, 0.531, 21.866], [-7.577, 3.39, 21.866], [-12.529, 3.39, 21.866], [-7.577, 6.249, 21.866], [-12.529, 6.249, 21.866], [-7.577, 9.108, 21.866], [-12.529, 9.108, 21.866], [-7.577, 11.966, 21.866], [-13.402, 1.961, 24.174], [-8.451, 4.819, 24.174], [-13.402, 4.819, 24.174], [-8.451, 7.678, 24.174], [-13.402, 7.678, 24.174], [-8.451, 10.537, 24.174], [-13.402, 10.537, 24.174], [-8.451, 13.396, 24.174], [-15.878, 0.531, 24.174], [-10.926, 3.39, 24.174], [-15.878, 3.39, 24.174], [-10.926, 6.249, 24.174], [-15.878, 6.249, 24.174], [-10.926, 9.108, 24.174], [-15.878, 9.108, 24.174], [-10.926, 11.966, 24.174]]}, "structure_relaxed_by_DFT": {"cell_angstrom": [[0.0, 11.435, 0.0], [-9.903, -5.718, 0.0], [0.0, 0.0, 29.674]], "elements": ["V", "V", "V", "V", "V", "V", "V", "V", "V", "Si", "Si", "Si", "V", "V", "V", "V", "V", "V", "V", "V", "V", "Si", "Si", "Si", "V", "V", "V", "V", "V", "V", "V", "V", "V", "Si", "Si", "Si", "V", "V", "V", "V", "V", "V", "V", "V", "V", "Si", "Si", "Si", "V", "V", "V", "V", "V", "V", "V", "V", "V", "Si", "Si", "Si", "V", "V", "V", "V", "V", "V", "V", "V", "V", "Si", "Si", "Si", "V", "V", "V", "V", "V", "V", "V", "V", "V", "Si", "Si", "Si", "V", "V", "V", "V", "V", "V", "V", "V", "V", "Si", "Si", "Si", "Ti", "Ti", "Ti", "Ti", "Ti", "Ti", "Ti", "Ti", "Al", "Al", "Al", "Al", "Al", "Al", "Al", "Al", "Ti", "Ti", "Ti", "Ti", "Ti", "Ti", "Ti", "Ti", "Al", "Al", "Al", "Al", "Al", "Al", "Al", "Al", "Ti", "Ti", "Ti", "Ti", "Ti", "Ti", "Ti", "Ti", "Al", "Al", "Al", "Al", "Al", "Al", "Al", "Al", "Ti", "Ti", "Ti", "Ti", "Ti", "Ti", "Ti", "Ti", "Al", "Al", "Al", "Al", "Al", "Al", "Al", "Al"], "positions_angstrom": [[-2.5, 8.255, 15.274], [-5.888, 2.283, 15.198], [-9.661, -3.494, 15.334], [-4.841, -1.452, 15.269], [-8.109, 3.75, 15.229], [-1.789, 3.99, 15.153], [-2.196, -0.511, 15.231], [-5.514, 4.953, 15.282], [-9.243, -0.623, 15.266], [-6.833, -0.002, 14.737], [-9.751, 5.588, 14.606], [-3.286, 5.892, 14.686], [-0.856, 8.974, 14.107], [-4.123, 3.304, 14.082], [-7.535, -2.428, 14.277], [-8.239, 2.01, 14.022], [-1.69, 1.917, 14.027], [-4.968, 7.746, 14.235], [-0.746, 6.194, 14.114], [-4.04, 0.522, 14.164], [-7.344, 6.177, 14.294], [-3.32, 9.572, 13.302], [-6.543, 3.842, 13.266], [-9.913, -1.964, 13.279], [-5.826, -1.439, 12.79], [-9.041, 4.243, 12.662], [-2.516, 4.295, 12.693], [-1.637, 0.022, 12.709], [-4.956, 5.795, 12.754], [-8.302, -0.025, 12.7], [-2.471, 7.183, 12.7], [-5.773, 1.404, 12.741], [-9.017, -4.323, 12.738], [-9.912, 1.898, 12.013], [-3.319, 1.905, 12.02], [-6.604, 7.646, 12.138], [-4.155, -0.457, 11.386], [-7.423, 5.292, 11.389], [-0.84, 5.259, 11.374], [-1.635, 9.535, 11.39], [-4.913, 3.831, 11.358], [-8.229, -1.922, 11.395], [-4.156, 8.091, 11.406], [-7.43, 2.354, 11.375], [-0.83, 2.342, 11.363], [-6.609, -0.01, 10.707], [0.01, -0.006, 10.69], [-3.304, 5.739, 10.696], [-9.078, 0.476, 10.025], [-2.476, 0.476, 10.025], [-5.777, 6.194, 10.025], [-1.65, 7.624, 10.025], [-4.952, 1.906, 10.025], [-8.253, -3.812, 10.025], [-9.078, 3.335, 10.025], [-2.476, 3.335, 10.025], [-5.777, -2.382, 10.025], [-3.301, -1.906, 9.377], [-6.602, 3.812, 9.377], [-0.0, 3.812, 9.377], [-4.148, 7.191, 8.697], [-7.45, 1.474, 8.697], [-0.848, 1.474, 8.697], [-4.902, -0.002, 8.696], [-8.204, 5.715, 8.696], [-1.602, 5.715, 8.696], [-0.852, 9.965, 8.696], [-4.154, 4.247, 8.696], [-7.455, -1.47, 8.696], [0.0, 7.624, 8.047], [-3.301, 1.906, 8.047], [-6.602, -3.812, 8.047], [-2.395, 8.101, 7.311], [-5.696, 2.384, 7.311], [-8.997, -3.334, 7.311], [-4.992, -1.976, 7.311], [-8.293, 3.741, 7.311], [-1.69, 3.741, 7.311], [-2.518, -0.406, 7.31], [-5.819, 5.311, 7.31], [-9.12, -0.406, 7.31], [-6.602, 0.0, 6.842], [-0.0, 0.0, 6.842], [-3.302, 5.718, 6.842], [-0.715, 9.152, 6.089], [-4.016, 3.434, 6.089], [-7.317, -2.283, 6.089], [-8.223, 1.762, 6.089], [-1.621, 1.762, 6.089], [-4.922, 7.479, 6.089], [-0.966, 6.241, 6.088], [-4.267, 0.524, 6.088], [-7.568, 6.241, 6.088], [-3.302, -1.906, 5.5], [-6.603, 3.812, 5.5], [-0.001, 3.812, 5.5], [-13.475, 1.764, 17.14], [-8.329, 4.999, 17.171], [-13.206, 4.7, 17.388], [-8.146, 7.703, 17.18], [-13.137, 7.649, 16.686], [-8.022, 10.391, 17.154], [-13.389, 10.392, 17.193], [-8.344, 13.128, 16.887], [-15.804, 0.494, 17.4], [-10.69, 3.454, 17.038], [-15.661, 3.262, 17.362], [-10.769, 6.354, 17.282], [-15.579, 6.205, 17.199], [-10.702, 9.147, 17.391], [-15.925, 9.126, 17.402], [-10.942, 11.912, 16.98], [-16.554, 1.936, 19.55], [-11.532, 4.8, 19.53], [-16.543, 4.796, 19.536], [-11.689, 7.684, 19.547], [-16.666, 7.594, 19.543], [-11.687, 10.534, 19.553], [-16.618, -0.938, 19.608], [-11.614, 1.925, 19.41], [-14.13, 0.476, 19.546], [-9.151, 3.32, 19.421], [-14.071, 3.315, 19.57], [-9.166, 6.276, 19.522], [-14.105, 6.259, 19.504], [-9.153, 9.093, 19.537], [-14.162, 9.036, 19.503], [-9.198, 11.906, 19.412], [-14.984, 1.932, 21.814], [-10.032, 4.791, 21.814], [-14.984, 4.791, 21.814], [-10.032, 7.65, 21.814], [-14.984, 7.65, 21.814], [-10.032, 10.508, 21.814], [-14.984, -0.927, 21.814], [-10.032, 1.932, 21.814], [-12.508, 0.503, 21.814], [-7.556, 3.361, 21.814], [-12.508, 3.361, 21.814], [-7.556, 6.22, 21.814], [-12.508, 6.22, 21.814], [-7.556, 9.079, 21.814], [-12.508, 9.079, 21.814], [-7.556, 11.938, 21.814], [-13.381, 1.932, 24.121], [-8.43, 4.791, 24.121], [-13.381, 4.791, 24.121], [-8.43, 7.65, 24.121], [-13.381, 7.65, 24.121], [-8.43, 10.508, 24.121], [-13.381, 10.508, 24.121], [-8.43, 13.367, 24.121], [-15.857, 0.503, 24.121], [-10.905, 3.361, 24.121], [-15.857, 3.361, 24.121], [-10.905, 6.22, 24.121], [-15.857, 6.22, 24.121], [-10.905, 9.079, 24.121], [-15.857, 9.079, 24.121], [-10.905, 11.938, 24.121]]}, "run_times": ["search of a film's placings with PET-MAD (160 atoms): 150 s on 16 vCPUs (AMD EPYC).", "r²SCAN+rVV10 relaxation of a slab, 5 runs (64 to 160 atoms): 85 to 724 s each on 16 vCPUs (AMD EPYC, Intel Xeon)."]}